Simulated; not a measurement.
{"formula": "LiVOsSi", "space_group": "F-43m", "property": "relaxed structure and formation energy", "method": {"name": "r²SCAN", "program": "dft", "known_error": "On alloys and other crystals with few anions or none in our tests, it missed measured formation enthalpies by 0.05 eV per atom and volumes by 1.5% on average. Its competing phases and elements may have used any of our builds. Put on one zero, their energies agreed within 0.13 meV per atom in nine of ten, but about one magnetic run in fifty ended in another state."}, "notes": ["A learned potential took the relaxation's first steps, and DFT finished it. No distortion of lower symmetry was looked for, except any that an order of spins or orbitals brings, so the crystal may be unstable against one.", "The values with spin–orbit coupling rest on a further run, with no atom moved. All the others leave it out.", "The hull is built from a list of measured and predicted phases of these elements, in the same method. Most of those were relaxed by a learned potential and then loosely by DFT, which in a few left the potential's cell as it was.", "In our tests the cohesive energies of 22 transition metals missed by 0.4 eV per atom on average, and a compound carries its elements' errors in proportion.", "The formation energy is relative to bcc Li, bcc V, hcp Os and diamond Si.", "Our list of phases has no other structure of this formula, so none was compared.", "In an intermetallic compound, boride, carbide or silicide of a transition metal, the gap in r²SCAN can be too wide as well as too narrow."], "caution": "Some of these results are doubtful; see the notes after them.", "structure": {"cell": {"a": 5.847}, "sites": [["Li", "4a", 0, 0, 0], ["V", "4c", 0.25, 0.25, 0.25], ["Os", "4b", 0.5, 0.5, 0.5], ["Si", "4d", 0.75, 0.75, 0.75]], "relaxed_in": "r²SCAN", "before_relaxation": {"source": "a calculated one from the Open Quantum Materials Database", "space_group": "F-43m", "cell": {"a": 5.861}, "sites": [["Li", "4a", 0, 0, 0], ["V", "4c", 0.25, 0.25, 0.25], ["Os", "4b", 0.5, 0.5, 0.5], ["Si", "4d", 0.75, 0.75, 0.75]]}}, "values": {"formation_energy_eV_per_atom": -0.523, "energy_above_hull_meV_per_atom": 0, "cohesive_energy_eV_per_atom": 5.28, "band_gap_eV": 0.3, "gap_is_direct": false, "least_direct_gap_eV": 1.1, "density_g_per_cm3": 9.18, "volume_Å3_per_atom": 12.49, "magnetic_order": "none", "formation_energy_with_spin_orbit_eV_per_atom": -0.514, "band_gap_with_spin_orbit_eV": 0.23, "least_direct_gap_with_spin_orbit_eV": 1.01, "dimensions_of_bonding": 3, "is_polar": false, "nearest_neighbours_Å": {"Li–Si": 2.53, "Li–V": 2.53, "V–Os": 2.53}, "neighbours": {"Li": "4 V at 2.53 Å, 4 Si at 2.53 Å and 6 Os at 2.92 Å", "V": "4 Li at 2.53 Å, 4 Os at 2.53 Å and 6 Si at 2.92 Å", "Os": "4 V at 2.53 Å, 4 Si at 2.53 Å and 6 Li at 2.92 Å", "Si": "4 Li at 2.53 Å, 4 Os at 2.53 Å and 6 V at 2.92 Å"}, "lowest_mixture_of_other_formulas": [{"formula": "Li2OsSi", "space_group": "P4/nmm", "share_of_atoms": 0.5, "formation_energy_eV_per_atom": -0.327, "structure_is_from": "our own calculations"}, {"formula": "V2OsSi", "space_group": "Ama2", "share_of_atoms": 0.5, "formation_energy_eV_per_atom": -0.562, "structure_is_by_analogy": true}], "energy_above_that_mixture_meV_per_atom": -79}, "notes_on_the_results": {"notes": ["With a gap as narrow as this crystal's, r²SCAN can put the wrong valley lowest, as it does in Ge.", "The relaxed crystal is itself among the listed phases, one from Alexandria.", "No moments survive from a start with parallel spins.", "The band gap is indirect, from L to X. The least direct gap lies at a point near k = (0.8, 0.46, 0). Here k is in the reciprocal axes of the conventional cell."]}, "run_times": {"relaxation_and_ground_state": ["The learned potential PET-OMat, first guess at the structure, which DFT may not use (4 atoms): 9 s on 4 vCPUs (AMD EPYC).", "r²SCAN single point, 4 runs (4 atoms): from 3 s (9×9×9 k-mesh) to 5 s (1,024 k-points) on 4 vCPUs (AMD EPYC), summing to 16 s.", "r²SCAN relaxation (4 atoms, 7×7×7 k-mesh, 2 steps): 6 s on 4 vCPUs (AMD EPYC).", "r²SCAN single point with band energies, 2 runs (4 atoms, 432 k-points): 5 s (bands at 98 k-points) and 5 s (bands at 35 k-points) on 4 vCPUs (AMD EPYC).", "r²SCAN+SOC single point with band energies (4 atoms, 6×6×6 k-mesh, bands at 10 k-points): 5 s on 4 vCPUs (AMD EPYC).", "Together these used 3.1 vCPU-minutes."]}}